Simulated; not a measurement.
{"formula": "Ag2FeGeSe4", "space_group": "Pmn2_1", "property": "a calculation that gave no result", "of": {"calculation": "the electrons' response", "settings": {"functional": "hse06"}}, "method": {"name": "the electrons' response in HSE06, for the crystal as relaxed in r²SCAN", "program": "dft"}, "notes": ["The remaining notes are on the crystal's structure and ground state.", "r²SCAN can choose the wrong magnetic order, or give one to a crystal that really has none."], "caution": "The crystal's structure or ground state is in some doubt; see the notes after the results.", "structure": {"cell": {"a": 7.962, "b": 7.293, "c": 6.824}, "sites": [["Ag", "4b", 0.2431, 0.1775, 0], ["Fe", "2a", 0, 0.3468, 0.4731], ["Ge", "2a", 0, 0.6626, 0.9816], ["Se", "2a", 0, 0.3674, 0.8316], ["Se", "2a", 0, 0.6487, 0.3323], ["Se", "4b", 0.2526, 0.1713, 0.3828]], "relaxed_in": "r²SCAN", "starting_structure": "a calculated one from the Materials Cloud three-dimensional crystals database, as copied in the data set Massive Atomic Diversity"}, "ground_state": {"method": "r²SCAN", "program": "dft", "energy_above_hull_meV_per_atom": 19, "magnetic_order": "antiferromagnetic"}, "notes_on_the_results": {"notes": ["It was stopped before it finished.", "The remaining notes are on the crystal's structure and ground state.", "Without a U, the gap in r²SCAN of a compound with moments on an open d shell can be several times too narrow."]}, "run_times": {"this_calculation": ["HSE06 single point (32 atoms, 12 k-points, spin-polarised): 4.8 min on 16 vCPUs (AMD EPYC).", "HSE06 DFPT permittivity and Born charges with their ground state, unfinished (32 atoms, 12 k-points, spin-polarised): 10 h on 32 vCPUs (AMD EPYC).", "Together these used 321 vCPU-hours."]}}